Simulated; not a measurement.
{"formula": "Ba2NbN3", "space_group": "Cmce", "property": "Bader charges", "method": {"name": "r²SCAN, with Bader's analysis of the density", "program": "our DFT code", "known_error": "In our tests on over 100 crystals, our DFT code's and VASP's mean charges of an element differed by 0.01 e in the median, and by about 0.3 e at most, in perchlorates, where our DFT code's match a calculation with all the electrons."}, "notes": ["A Bader charge is not an oxidation state: in a salt it's usually smaller, and in an alloy it also counts how the atoms share the space.", "Our own script averages the atoms' charges, and gives any maximum of the density on a bond between two like atoms of a non-metal or metalloid to those atoms.", "The remaining notes are on the crystal's structure and ground state.", "The gap in r²SCAN is typically 20 to 30% too narrow, by our tests."], "structure": {"cell": {"a": 6.17, "b": 11.899, "c": 13.262}, "sites": [["Ba", "8f", 0, 0.0532, 0.142], ["Ba", "8f", 0, 0.1346, 0.5781], ["Nb", "8f", 0, 0.2486, 0.3356], ["N", "8e", 0.25, 0.2889, 0.25], ["N", "8f", 0, 0.0914, 0.3686], ["N", "8f", 0, 0.1587, 0.953]], "relaxed_in": "r²SCAN", "starting_structure": "a guess, made by putting other elements into another crystal's structure, and relaxing or resizing it with learned potentials"}, "values": {"mean_charges_e": {"Ba": 1.42, "Nb": 2.19, "N": -1.68}, "mean_basin_volumes_Å3": {"Ba": 26.2, "Nb": 12.1, "N": 19.1}}, "ground_state": {"method": "r²SCAN", "program": "our DFT code", "energy_above_hull_meV_per_atom": 6, "magnetic_order": "none"}, "notes_on_the_results": {"notes": ["The remaining notes are on the crystal's structure and ground state.", "The crystal lies 6 meV per atom above another structure of this formula, one from the Materials Project in space group C2/c."]}, "run_times": {"this_property": ["Our DFT code, r²SCAN single point with Bader charges (24 atoms, 108 k-points): 12 s on 16 vCPUs (AMD EPYC)."]}}